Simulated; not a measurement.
{"step": "MoCp(CO)2(NO)* → Mo(CO)2(NO)* + (Cp)*", "covered_by": "O*, 18 in the cell, or 10.8 a nm²", "abbreviations": {"Cp": "cyclopentadienyl, C5H5"}, "face": "Mo(321)", "about": "Part of a network of reactions for the thermal atomic layer deposition of Mo on itself. The slab was cut from the crystal at rev-vdW-DF2's lattice (a = 3.149 Å), and is 8.2 Å thick, with its lowest 45% of atoms held. It has narrow (110) terraces, between close-packed steps. In rev-vdW-DF2's tests of this slab with Cl, CO and an adatom, a finer k-mesh than the energies' moved an energy of adsorption by up to 0.02 eV (0.9%), a wider cell (where the site was the same) by 0.010 eV (0.5%), and more held layers by 0.007 eV (0.4%), where the percentages are of those energies' mean size.", "method": "Plane-wave PAW DFT in our DFT code. rev-vdW-DF2 made the structures and vibrations, from starts that learned potentials proposed, and r²SCAN+rVV10, optB88-vdW and RPBE are single points on those structures. optB88-vdW is close kin to rev-vdW-DF2, so their agreement shows little. RPBE has no dispersion, so it binds large fragments too weakly, to the slab and to each other. A star marks what is adsorbed. Energies are electronic, with no zero-point energy unless they say so. PET-MAD ran with D3 dispersion. The slab is Mo99, with its lowest 45 atoms held, in a cell of 1.67 nm² by 27.5 Å, with a dipole correction. Its k-mesh is 2×2 shifted for structures and 2×2 shifted for energies, which are extrapolated from a Gaussian smearing of 0.2 eV. Each energy had a search for lower electronic states. rev-vdW-DF2's also tested for a magnet, and the other methods have spin only where it found one. In a bond or a structure the slab's atoms are marked (s) and the layer's (l), and z is from the slab's highest atom under the layer alone. Atoms count as bonded within 1.22 times the sum of their covalent radii plus 0.1 Å, and hollows of different stacking aren't told apart. Wavenumbers are with the slab held still, so by the reduced mass the stretch of a bond to one of its atoms is too low, by up to about half where that atom is much the lighter. The layer is held still too, so the stretch of a heavy atom's bond to one of its light atoms can be several times too low. The layer's copies are spectators, and whatever the equation names is added to them. Every structure has that same count, which stay whole on the slab but are arranged anew, and its energy is taken against the layer alone, as its own search arranged it, which needn't be the lowest way. What is added can squeeze the spectators into the rest of a small cell, which can cost more than on a wide face at this coverage. Only a metal atom that is added, bare or in a complex, may bond to spectators, and not if one of its ligands is their like. Any other bond to one counts as another species, and so as another step. Whether such a layer would form, or last at a process's temperature, isn't tested here. Each reactant and product is at its lowest found, in a cell of its own with the whole layer. But MoCp(CO)2(NO)* was sought by landing the free molecule, so a lower form may lie behind a barrier. A path may pass through such a form, and the values still count from the given one.", "the_layer_alone_in_rev-vdW-DF2": {"copies_by_their_bonds": {"O to 3 Mo": 18}}, "search": "The learned potential PET-MAD began 32 scans, tried tops in 64 further arrangements of the spectators, and refined the lowest. DFT tried 3 of its lowest paths, and a lower one may exist. Moves between sites, of the spectators too, are taken to be faster than the step.", "known_errors": ["Against 15 barriers of small molecules on Ru, Rh, Ir and NiAl, derived from measurements (three are those of functionals that match molecular beams, one of them RPBE), the mean absolute error was 0.41 eV (46% of the mean size) in rev-vdW-DF2, 0.50 (55%) in r²SCAN+rVV10, 0.35 (39%) in optB88-vdW and 0.16 (18%) in RPBE. On average rev-vdW-DF2 put the 7 from the gas 0.56 eV (77%) too low, the 5 splittings on the surface 0.29 eV (31%) too low and the 3 recombinations 0.28 eV (22%) too high. In rev-vdW-DF2, 29 differences between them of over 0.2 eV (0.87 on average) were 58% off, and 86% had the right sign. So rev-vdW-DF2 missed our pass mark (0.2 eV and 25%, with differences under 50% off and 85% right in sign). RPBE met it. Trends between faces are barely tested. No measured case had a halogen, a precursor or a large ligand, or was on Mo or a silicide.", "In all 26 whole reactions that were checked against tabulated enthalpies (of metal halides, carbonyls and RuO₄), all four methods put the way from the gaseous precursor to the film too far uphill, by a mean 1.6 to 1.9 eV a molecule (47% to 57% of the mean size). Their spread doesn't show this error, and how it's shared among the steps is unknown.", "That check is of clean faces. Among spectators only two values were checked, water's binding among O on Ru and CO's barrier to burning among O on Rh (with 0.44 of a layer, against the measured 0.5), and the mean absolute error was 0.18 eV (20% of the mean size) in rev-vdW-DF2, 0.33 (37%) in r²SCAN+rVV10, 0.18 (21%) in optB88-vdW and 0.27 (30%) in RPBE. These are too few for a pass.", "A lower arrangement may exist. A fragment that is no step's reactant has seldom had such a start.", "Of 161 random states and tops on covered faces, a search twice as long from another seed found one lower by over 0.1 eV for 29 (18%), by 1.12 eV at most, and only a higher one for 25. It found one for 1 of the 2 that had none.", "In 14 random cases with no spin in the narrower cells, VASP's r²SCAN+rVV10 gave the saddles' heights over their two ends within 0.008 eV of this program's on average (1.0% of their mean size), and 0.04 eV at worst."], "outcome": "On the lowest proposed path DFT couldn't converge this step's saddle, so the barrier is only an estimate, which may be too high or too low. The top is no stationary point: DFT relaxed it with its reacting coordinates held where PET-MAD's path was highest, and with springs on any other bond within the adsorbate that was about to part. Its distances from the slab were held too, as a first relaxation slid away from that point or was otherwise unsound. ", "entrance": "PET-MAD pressed the molecule through the layer onto the slab and lifted it off in several ways, and DFT relaxed only the highest point of the lowest one or two, with the height of its centre held and springs that keep its bonds from stretching far, which can raise it. A point whose layer then moved by over 0.8 Å is passed over, so the easiest way in may be lower. It lay 3.5 Å from the slab, and at -0.30 eV against the free molecule in rev-vdW-DF2. So no clear barrier over the gas was seen, but the potential may hide one further in.", "in_rev-vdW-DF2": {"apart": {"MoCp(CO)2(NO)*": "Mo to 5 Mo; C to 2 Mo; O to 2 Mo; C to 4 Mo; O to 3 Mo; N to 3 Mo; O to 1 Mo"}, "at_the_top": {"bonds_to_the_slab_Å": {"Mo1–Mo(s)": [2.55, 2.77, 2.78, 2.87, 3.0, 3.06], "C2–Mo(s)": [2.25], "C10–Mo(s)": [2.62], "C12–Mo(s)": [2.06, 2.16, 2.18], "O13–Mo(s)": [2.09, 2.16], "C14–Mo(s)": [2.17, 2.22, 2.28, 2.33], "O15–Mo(s)": [2.18, 2.26, 2.38], "N16–Mo(s)": [2.12, 2.14, 2.52], "O17–Mo(s)": [2.05]}, "own_bonds_Å": {"Mo1–C4": 2.61, "C2–C4": 1.46, "C4–C6": 1.44, "C6–C8": 1.39, "C2–C10": 1.43, "C8–C10": 1.42, "Mo1–C12": 2.16, "C12–O13": 1.35, "Mo1–C14": 2.1, "C14–O15": 1.43, "Mo1–N16": 2.03, "N16–O17": 1.35}, "bader_charge_e": -3.32, "bader_charges_e": {"Mo1": 0.95, "C2": -0.22, "C4": -0.23, "C6": -0.03, "C8": 0.01, "C10": -0.09, "C12": -0.35, "O13": -0.99, "C14": -0.51, "O15": -1.02, "N16": -0.65, "O17": -0.57}, "work_function_eV": {"the_layer_alone": 5.27, "with_it": 5.59}, "wavenumbers_cm-1": "12i 56 81 134 152 166 175 191 214 218 276 293 307 313 359 364 390 397 442 467 481 492 519 538 567 595 745 756 792 796 805 817 837 903 974 990 1008 1055 1061 1098 1141 1244 1309 1330 1395 1432 3042 3090 3120 3124 3145", "to_the_nearest_spectators_Å": ["H3–O(l) 2.27", "O13–O(l) 2.55", "O17–O(l) 2.57"]}}, "notes": ["The clean face's top is no saddle."], "doubts": ["Some of these results are doubtful; see the notes after them."], "notes_on_the_results": {"doubts": ["On PET-MAD 11 of 64 starts of MoCp(CO)2(NO)* on the clean face broke up, so it may split as it lands. Its state is only the lowest that stayed whole.", "The top, with the layer, moves an atom of the slab by about 1.13 Å, so it doesn't simply lie on the face as that was cut."]}, "run_times": ["a search for a fragment's layers with the learned potential PET-MAD (139 atoms): 3,742 s on 16 vCPUs (AMD EPYC).", "anneals by molecular dynamics, and relaxations with a learned potential, and not DFT (117 atoms): 138 s on one shared H100.", "relaxations with a learned potential, and not DFT (117 atoms): 1 s on one shared H100.", "rev-vdW-DF2 relaxation of a slab in our DFT code, 5 runs (117 atoms): 170 to 648 s each on 16 vCPUs (AMD EPYC, Intel Xeon).", "rev-vdW-DF2 single point on a slab in our DFT code, with a search for lower electronic states, 4 runs (117 to 134 atoms): 123 to 1,028 s each on 16 vCPUs (AMD EPYC, Intel Xeon).", "a search for a fragment's poses with the learned potential PET-MAD (116 atoms): 891 s on 16 vCPUs (AMD EPYC).", "a search for a step's saddles with the learned potential PET-MAD, 2 runs (116 to 134 atoms): 4,164 to 4,855 s each on 16 vCPUs (AMD EPYC, Intel Xeon).", "a search for a fragment's poses among spectators with the learned potential PET-MAD (134 atoms): 1,394 s on 16 vCPUs (AMD EPYC).", "rev-vdW-DF2 search for a saddle and its ends in our DFT code, with the learned potential PET-MAD choosing the steps (134 atoms): 3,778 s on 16 vCPUs (Intel Xeon).", "r²SCAN+rVV10 single point on a slab in our DFT code, with a search for lower electronic states, 2 runs (117 to 134 atoms): 529 to 620 s each on 16 vCPUs (Intel Xeon).", "optB88-vdW single point on a slab in our DFT code, with a search for lower electronic states, 2 runs (117 to 134 atoms): 109 to 175 s each on 16 vCPUs (AMD EPYC, Intel Xeon).", "RPBE single point on a slab in our DFT code, with a search for lower electronic states, 2 runs (117 to 134 atoms): 66 to 69 s each on 16 vCPUs (AMD EPYC).", "rev-vdW-DF2 relaxation of a held top in our DFT code, with the learned potential PET-MAD choosing the steps (134 atoms): 626 s on 16 vCPUs (Intel Xeon).", "rev-vdW-DF2 force constants of an adsorbate by finite differences in our DFT code, 3 runs (134 atoms): 1,655 to 2,628 s each on 16 vCPUs (AMD EPYC, Intel Xeon)."]}